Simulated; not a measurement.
{"formula": "BaV13O18", "space_group": "P1", "property": "effective masses", "method": {"name": "r²SCAN+U without spin–orbit coupling or phonons, as the bare bands' conductivity masses, averaged over each edge's carriers at 300 K", "program": "The DFT code and BoltzTraP2 26.3.1"}, "notes": ["A carrier's mass is the harmonic mean over directions.", "The distance to the next band is the least at one k-point, among the states within 0.1 eV of the edge.", "The moments are held in their order, which a real crystal may have lost at 300 K. Another order, even of nearly the same energy, can halve or double a heavy mass.", "Values are capped at 50 mₑ. A heavier mass is only rough, and the interpolation's noise can make it far too light.", "These masses can depend strongly on the U, and with the same U two codes differed by a quarter in one of our tests. Real carriers in such a crystal may hop as small polarons, which are left out.", "The remaining notes are on the crystal's structure and ground state.", "In our tests on oxides, the gap in r²SCAN with a U missed measured ones by 0.5 eV on average, and was about as often too wide as too narrow.", "r²SCAN+U can choose the wrong magnetic order, or give one to a crystal that really has none."], "caution": "Some of these results are doubtful; see the notes after them.", "values": {"electron_mass_mₑ": 20, "electron_masses_by_direction_mₑ": {"at 10° from b": 7.6, "at 18° from c": "over 50", "at 14° from the normal to the bc plane": "over 50"}, "electron_density_of_states_mass_mₑ": 11, "effective_density_of_conduction_states_at_300_K_per_cm3": 9.4e+20, "distance_to_the_next_conduction_band_of_its_spin_eV": 0.12, "hole_mass_mₑ": 30, "hole_masses_by_direction_mₑ": {"along [111]": 12, "at 19° from b": "over 50", "at 5° from [10−1]": "over 50"}, "hole_density_of_states_mass_mₑ": 12, "effective_density_of_valence_states_at_300_K_per_cm3": 1e+21, "distance_to_the_next_valence_band_of_its_spin_eV": 0.01}, "structure": {"cell": {"a": 7.229, "b": 7.701, "c": 7.815, "alpha": 111.2, "beta": 107.12, "gamma": 107.51}, "sites": [["Ba", "1a", 0.0013, -0.0004, -0.0065], ["V", "1a", 0.0845, 0.1961, 0.51], ["V", "1a", 0.1173, 0.6837, 0.1888], ["V", "1a", 0.2285, 0.637, 0.5716], ["V", "1a", 0.3427, 0.5753, 0.9411], ["V", "1a", 0.3988, 0.0536, 0.6295], ["V", "1a", 0.4435, 0.5144, 0.3136], ["V", "1a", 0.5091, 0.0128, 0.9999], ["V", "1a", 0.5729, 0.4906, 0.6805], ["V", "1a", 0.6104, 0.9571, 0.3686], ["V", "1a", 0.6592, 0.4191, 0.0528], ["V", "1a", 0.7688, 0.3697, 0.4241], ["V", "1a", 0.8894, 0.3271, 0.8091], ["V", "1a", 0.9351, 0.8123, 0.4885], ["O", "1a", 0.0629, 0.4596, 0.6734], ["O", "1a", 0.1131, 0.9462, 0.3636], ["O", "1a", 0.1755, 0.4349, 0.0534], ["O", "1a", 0.2197, 0.8963, 0.7361], ["O", "1a", 0.2742, 0.385, 0.4345], ["O", "1a", 0.3358, 0.8364, 0.0984], ["O", "1a", 0.3885, 0.336, 0.7829], ["O", "1a", 0.3991, 0.7746, 0.441], ["O", "1a", 0.4836, 0.2676, 0.1668], ["O", "1a", 0.5024, 0.7275, 0.8227], ["O", "1a", 0.6085, 0.2255, 0.5474], ["O", "1a", 0.6233, 0.6821, 0.221], ["O", "1a", 0.6854, 0.1609, 0.894], ["O", "1a", 0.737, 0.6357, 0.5698], ["O", "1a", 0.7874, 0.1029, 0.2658], ["O", "1a", 0.8344, 0.5765, 0.9442], ["O", "1a", 0.9015, 0.0694, 0.6247], ["O", "1a", 0.9487, 0.5416, 0.3243]], "relaxed_in": "r²SCAN+U (U = 1 eV on V)", "starting_structure": "a calculated one from the Materials Project"}, "ground_state": {"method": "r²SCAN+U", "program": "dft", "energy_above_hull_meV_per_atom": 2, "magnetic_order": "antiferromagnetic"}, "notes_on_the_results": {"notes": ["Electrons: 7.62 mₑ at 10° from b, 58 at 18° from c and 480 at 14° from the normal to the bc plane, with a harmonic mean of 19.9. Their density-of-states mass, with all bands and valleys, is 11.2 mₑ. At the edge's own wavevector, the next band of its spin lies 0.19 eV higher. Among the states within 0.1 eV of the edge, that vertical distance falls to about 0.12 eV.", "Holes: 11.5 mₑ along [111], 80 at 19° from b and 890 at 5° from [10−1], with a harmonic mean of 29.8. Their density-of-states mass, with all bands and valleys, is 11.6 mₑ. At the edge's own wavevector, the next band of its spin lies 0.07 eV lower. Among the states within 0.1 eV of the edge, that vertical distance falls to about 0.01 eV.", "The gap of these bands, 0.47 eV, is well under HSE06's, 1.31, but HSE06 can overstate the gaps of such compounds, so either may be the nearer.", "The real crystal may be a metal, without these band edges.", "The magnetic cell is twice as large as the crystal's primitive cell. That folds the bands, so the next band can be the same one, brought from another wavevector."], "on_the_method": {"known_error": "We have no test on magnets or on bands as narrow as its electrons' and holes', whose masses depend strongly on the functional and the U, and whose real carriers often hop as small polarons."}}, "run_times": {"this_property": ["r²SCAN+U single point with band energies, 4 runs (64 atoms, 90 k-points, spin-polarised): from 7.1 min (bands at 46 k-points) to 21 min (bands at 320 k-points) on 16 vCPUs (AMD EPYC), summing to 59 min.", "BoltzTraP2, band interpolation and Boltzmann transport (64 atoms, 34 bands, 170 irreducible k-points): 8 s on 4 vCPUs (AMD EPYC).", "Together these used 16 vCPU-hours."]}}